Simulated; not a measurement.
{"formula": "Sr2Zn2O2TeSe", "space_group": "P3m1", "property": "refractive index and optical absorption", "method": {"name": "r²SCAN by independent particles, moved to HSE06's gap, without excitons, local fields, phonons or spin–orbit coupling", "program": "dft", "known_error": "In our tests on 54 crystals with direct gaps over 1.2 eV, it missed the refractive index measured below the gap by 3% on average, while Abbe numbers were about a quarter too high, and absorption near the edge was often only half the measured."}, "notes": ["If p, d or f levels of Te form a band edge, spin–orbit coupling mixes them, which can brighten a weak or forbidden transition, though not one that parity forbids, and can shrink the spread between polarisations.", "The onsets share the error of HSE06's gap. In our tests on 150 semiconductors to which it gave 1 to 4 eV, HSE06 missed the measured gap by 0.3 eV on average, and was up to about 1 eV too narrow in ionic ones.", "The remaining notes are on the crystal's structure and ground state.", "The gap of an oxide of Zn, Cd, In or tetravalent Sn in r²SCAN is often half the real one.", "With spin–orbit coupling a gap in r²SCAN is usually too narrow, so it needn't be nearer the real one than the gap without."], "caution": "Some of these results are doubtful; see the notes after them.", "values": {"refractive_index_at_long_wavelengths": 2.26, "electronic_permittivity": 5.1, "refractive_index_at_589_nm": 2.38, "refractive_index_at_589_nm_by_polarisation": {"across c": 2.46, "along c": 2.22}, "birefringence_at_long_wavelengths": 0.18, "birefringence_at_589_nm": 0.239, "abbe_number": null, "onset_of_direct_absorption_at_1_per_μm_eV": 3.22, "onset_above_band_gap_eV": 1.29, "onset_of_direct_absorption_at_10_per_μm_eV": 3.62, "direct_absorption_at_589_nm_per_μm": 0.16, "efficiency_of_an_ideal_solar_cell_0.5_μm_thick_by_direct_absorption_percent": 4.4}, "structure": {"cell": {"a": 4.108, "c": 12.067}, "sites": [["Sr", "1a", 0, 0, 0], ["Sr", "1b", "1/3", "2/3", 0.4803], ["Zn", "1c", "2/3", "1/3", 0.2718], ["Zn", "1c", "2/3", "1/3", 0.7916], ["O", "1c", "2/3", "1/3", 0.4283], ["O", "1c", "2/3", "1/3", 0.9483], ["Te", "1a", 0, 0, 0.6977], ["Se", "1b", "1/3", "2/3", 0.198]], "relaxed_in": "r²SCAN", "starting_structure": "a calculated one from the Open Quantum Materials Database"}, "ground_state": {"method": "r²SCAN", "program": "dft", "energy_above_hull_meV_per_atom": 13, "magnetic_order": "none"}, "notes_on_the_results": {"notes": ["Every transition is moved up by 0.44 eV, which makes the least direct gap 1.94 eV, as in HSE06. That is also its band gap.", "The transition across r²SCAN's least direct gap, at Γ, is weak: its Kane energy 2|p|²/m is 0.28 eV, as a mean over polarisations (0.42 across c and 0.00 along c). That is summed over the 2 transitions within about 0.03 eV of the lowest. The first transition at that point whose mean Kane energy is 1 eV or more lies 1.14 eV higher.", "Direct absorption that is under 1 per μm, but can still matter in a thick piece, begins at the least direct gap of 1.94 eV.", "Some polarisation reaches 1 per μm at 3.14 eV, and at 3.23 eV all of them do, a spread of 0.09 eV. By axis, it is first reached at 3.23 eV across c and 3.14 eV along c.", "Up to 9 eV, the mean ε₂, smoothed, has peaks of 7.6 at 5.1 eV, 7.2 at 6.2 eV and 9.8 at 7.0 eV.", "Light of 589 nm lies above the direct gap, so the index there is the real part of a complex one, which we haven't tested and which can change fast with the wavelength. The mean index rises by 0.0972 from 656 to 486 nm, for an Abbe number of 14.2, which doesn't count, since the crystal absorbs at or near those wavelengths.", "Sunlight (AM1.5G) offers 16.1 mA/cm² above the band gap of 1.94 eV, of which a film 500 nm thick on a mirror, with no reflection at its front, absorbs 3.0. With only the radiative loss of a perfect absorber with that gap, a film's efficiency would be 4.4%.", "Spin–orbit coupling, which is left out, narrows the least direct gap by 0.31 eV, and may move the onsets by as much. The absorption at 589 nm could then be much stronger. A solar cell's efficiency could be far from this one."]}, "run_times": {"this_property": ["HSE06 single point with band energies (8 atoms, 144 k-points, bands at 1 k-point): 50 s on 16 vCPUs (AMD EPYC).", "r²SCAN single point with independent-particle optics, 2 runs (8 atoms, 144 k-points): 18 s (1 k-point for the optics, 23 empty bands) and 3.5 min (44 empty bands) on 4 vCPUs (AMD EPYC).", "Together these used 29 vCPU-minutes."]}}